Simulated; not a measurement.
{"formula": "Ba3CaGa3", "space_group": "P6_3/mmc", "property": "Bader charges", "method": {"name": "r²SCAN, with Bader's analysis of the density", "program": "our DFT code", "known_error": "In our tests on over 100 crystals, our DFT code's and VASP's mean charges of an element differed by 0.01 e in the median, and by about 0.3 e at most, in perchlorates, where our DFT code's match a calculation with all the electrons."}, "notes": ["Sites are numbered by element in the order of the structure's list, and are given only where an element's atoms differ by 0.05 e or more.", "A Bader charge is not an oxidation state: in a salt it's usually smaller, and in an alloy it also counts how the atoms share the space.", "Our own script averages the atoms' charges, and gives any maximum of the density on a bond between two like atoms of a non-metal or metalloid to those atoms.", "Electrons between the atoms, as in an electride, count as an atom's unless the density has a maximum there."], "structure": {"cell": {"a": 5.784, "c": 16.352}, "sites": [["Ba", "2b", 0, 0, 0.25], ["Ba", "4f", "1/3", "2/3", 0.611], ["Ca", "2a", 0, 0, 0], ["Ga", "2c", "1/3", "2/3", 0.25], ["Ga", "4f", "1/3", "2/3", 0.0978]], "relaxed_in": "r²SCAN", "starting_structure": "a calculated one from the Alexandria database"}, "values": {"mean_charges_e": {"Ba": 0.98, "Ca": 1.11, "Ga": -1.35}, "charges_of_unlike_sites_e": {"Ga1": -1.12, "Ga2": -1.47}, "mean_basin_volumes_Å3": {"Ba": 32.6, "Ca": 21.6, "Ga": 39.2}}, "ground_state": {"method": "r²SCAN", "program": "our DFT code", "energy_above_hull_meV_per_atom": 34, "magnetic_order": "none"}, "run_times": {"this_property": ["Our DFT code, r²SCAN single point with Bader charges (14 atoms, 243 k-points): 20 s on 4 vCPUs (AMD EPYC)."]}}